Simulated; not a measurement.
{"formula": "NbCo3In2", "space_group": "P4/mmm", "property": "altermagnetism and spin splitting", "method": {"name": "r²SCAN", "program": "dft", "known_error": "Its classing of a given order agreed with a second analysis for all 137 antiferromagnets in our tests, so it is as sure as the calculated order and structure."}, "notes": ["The remaining notes are on the crystal's structure and ground state.", "r²SCAN puts the magnetic metals Cr, Fe and Co too low in energy beside many of their compounds, so one that has been made can seem unstable, most of all where that element is among its competing phases.", "r²SCAN can give a metal moments that are too large, or that the real one lacks, and can choose the wrong order."], "values": {"is_altermagnet": false, "largest_spin_moment_within_a_sphere_μB": 1.5}, "structure": {"cell": {"a": 3.108, "c": 9.405}, "sites": [["Nb", "1a", 0, 0, 0], ["Co", "1d", 0.5, 0.5, 0.5], ["Co", "2h", 0.5, 0.5, 0.1529], ["In", "2g", 0, 0, 0.329]], "relaxed_in": "r²SCAN", "starting_structure": "a guess, made by putting other elements into a known structure and scaling its cell"}, "ground_state": {"method": "r²SCAN", "program": "dft", "energy_above_hull_meV_per_atom": 116, "magnetic_order": "antiferromagnetic"}, "notes_on_the_results": {"notes": ["In the calculated order, spins are opposed in all of the Co2–Co2 pairs at 2.88 Å and in all of the Co1–Co1 pairs at 3.11 Å. An element's sites are numbered as they come in the structure. The real crystal's pattern can be another.", "It isn't an altermagnet, since a translation takes one spin's atoms to the other's, which makes the two spins' bands the same at every k-point. None of the orders that were searched is one."]}}